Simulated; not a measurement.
{"formula": "NiPd5Te", "space_group": "P4/mmm", "property": "magnetic ground state among collinear orders", "method": {"name": "r²SCAN", "program": "dft", "known_error": "On metals of V to Ni other than oxides and halides in our tests, it told rightly whether a magnet has a net moment or is an antiferromagnet in 82 of 96, made strong magnets' net moments 14% too large on average, and gave moments to 13 of 22 that have no magnetic order. Its competing phases and elements may have used any of our builds. Put on one zero, their energies agreed within 0.13 meV per atom in nine of ten, but about one magnetic run in fifty ended in another state."}, "notes": ["The moments are spins alone, and a site's is that within a sphere whose radius is about 0.4 of its atom's shortest bond.", "A label such as Pd2 counts that element's sites, in the structure's order.", "The values with spin–orbit coupling rest on a further run, with no atom moved and the spins started along c. All the others leave it out.", "Plain r²SCAN's moments in the antiferromagnetic metals that we tested were about right where the measured ones are large, but 1 to 2 μB too high where those are about 2 μB or less. Plain r²SCAN also gives moments, small or large, to many metals that have no magnetic order."], "caution": "Some of these results are doubtful; see the notes after them.", "values": {"magnetic_order": "antiferromagnetic", "kind_of_order_is_decided_in_this_method": true, "net_moment_μB_per_formula_unit": 0.0, "site_moments_μB": {"Ni": [1.38, -1.38], "Pd2": [0.04, -0.04, 0.0]}, "with_spin_orbit": {"sizes_of_spin_moments_μB": {"Ni": 1.35}}, "without_it_on_the_same_k_points": {"sizes_of_spin_moments_μB": {"Ni": 1.36}}, "list_of_orders": [{"order": "the ground state's order (spins opposed in half of the Ni–Ni pairs at 3.94 Å and none at 7.41 Å)", "energy_meV_per_magnetic_atom": -12.6}, {"order": "spins opposed in half of the Ni–Ni pairs at 3.94 Å and half at 7.41 Å", "energy_meV_per_magnetic_atom": -7.8}, {"order": "spins opposed in half of the Ni–Ni pairs at 3.94 Å and all at 7.41 Å", "energy_meV_per_magnetic_atom": -1.8}, {"order": "parallel spins", "energy_meV_per_magnetic_atom": 0}, {"order": "spins opposed in all of the Ni–Ni pairs at 3.94 Å and none at 7.41 Å", "energy_meV_per_magnetic_atom": 3.8}]}, "structure": {"cell": {"a": 3.94, "c": 7.414}, "sites": [["Ni", "1a", 0, 0, 0], ["Pd", "1c", 0.5, 0.5, 0], ["Pd", "4i", 0, 0.5, 0.2558], ["Te", "1d", 0.5, 0.5, 0.5]], "relaxed_in": "r²SCAN", "starting_structure": "a calculated one from the Alexandria database"}, "ground_state": {"method": "r²SCAN", "program": "dft", "energy_above_hull_meV_per_atom": 51}, "notes_on_the_results": {"notes": ["By their coarse meshes of k-points, the list's energies can be several meV off.", "Spins are opposed in half of the Ni–Ni pairs at 3.94 Å and in all at 5.57 Å. The spins form alternating (100) layers, 3.9 Å apart.", "This is the lowest state found from nine collinear starts. The list's distances and energies, per Ni, are from rougher runs with fewer k-points, on the structure relaxed from parallel spins. With the full k-points, and relaxed only where that promised a gain, this state lies 16.5 meV per Ni below parallel spins. Relaxing this order promised next to no gain, so its structure is the one to which the parallel start relaxed. The list leaves out further states, from +1.3 up."]}}